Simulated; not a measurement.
{"formula": "ZnBeCr4S8", "space_group": "F-43m", "property": "relaxed structure and formation energy", "method": {"name": "r²SCAN", "program": "dft", "known_error": "On compounds other than oxides and halides in our tests, it missed measured formation enthalpies by 0.06 eV per atom and volumes by 1.6% on average. Its competing phases and elements may have used any of our builds. Put on one zero, their energies agreed within 0.13 meV per atom in nine of ten, but about one magnetic run in fifty ended in another state."}, "notes": ["A learned potential took the relaxation's first steps, and DFT finished it. No distortion of lower symmetry was looked for, except any that an order of spins or orbitals brings, so the crystal may be unstable against one.", "The hull is built from a list of measured and predicted phases of these elements, in the same method. Most of those were relaxed by a learned potential and then loosely by DFT, which in a few left the potential's cell as it was.", "In our tests the cohesive energies of 22 transition metals missed by 0.4 eV per atom on average, and a compound carries its elements' errors in proportion.", "A label such as S1 counts that element's sites, in the structure's order.", "Our list of phases has no other structure of this formula, so none was compared.", "Its gap is called direct or indirect in the zone of the magnetic cell, which is twice as large as the crystal's primitive cell and folds its bands.", "r²SCAN can choose the wrong magnetic order, or give one to a crystal that really has none."], "caution": "Some of these results are doubtful; see the notes after them.", "values": {"formation_energy_eV_per_atom": -1.083, "energy_above_hull_meV_per_atom": 4, "cohesive_energy_eV_per_atom": 4.14, "band_gap_eV": 1.56, "gap_is_direct": false, "least_direct_gap_eV": 1.61, "density_g_per_cm3": 3.76, "volume_Å3_per_atom": 17.01, "magnetic_order": "antiferromagnetic", "kind_of_order_is_decided_in_this_method": true, "net_moment_μB_per_formula_unit": 0.0, "dimensions_of_bonding": 3, "is_polar": false, "nearest_neighbours_Å": {"Be–S": 2.17, "Zn–S": 2.3, "Cr–S": 2.38}, "neighbours": {"Zn": "4 S at 2.30 Å [ZnS₄ tetrahedron]", "Be": "4 S at 2.17 Å [BeS₄ tetrahedron]", "Cr": "6 S (3 at 2.38 and 3 at 2.42 Å) [CrS₆ octahedron, angles 84 to 93°]", "S1": "1 Be at 2.17 Å and 3 Cr at 2.42 Å", "S2": "1 Zn at 2.30 Å and 3 Cr at 2.38 Å"}, "shortest_distances_of_other_pairs_Å": {"Cr–Cr": 3.43}, "lowest_mixture_of_other_formulas": [{"formula": "BeCr2S4", "space_group": "Fd-3m", "share_of_atoms": 0.5, "formation_energy_eV_per_atom": -1.102, "structure_is_by_analogy": true}, {"formula": "ZnCr2S4", "space_group": "Fd-3m", "share_of_atoms": 0.5, "formation_energy_eV_per_atom": -1.072, "structure_is_from": "the Materials Project"}], "energy_above_that_mixture_meV_per_atom": 4}, "structure": {"cell": {"a": 9.84}, "sites": [["Zn", "4a", 0, 0, 0], ["Be", "4c", 0.25, 0.25, 0.25], ["Cr", "16e", 0.6233, 0.6233, 0.6233], ["S", "16e", 0.3774, 0.3774, 0.3774], ["S", "16e", 0.8651, 0.8651, 0.8651]], "relaxed_in": "r²SCAN", "before_relaxation": {"source": "a calculated one, made by putting other elements into a structure from the Materials Project or the Crystallography Open Database and relaxing it with the learned potential PET-OMat", "space_group": "F-43m", "cell": {"a": 9.88}, "sites": [["Zn", "4a", 0, 0, 0], ["Be", "4c", 0.25, 0.25, 0.25], ["Cr", "16e", 0.6243, 0.6243, 0.6243], ["S", "16e", 0.3784, 0.3784, 0.3784], ["S", "16e", 0.8644, 0.8644, 0.8644]]}}, "notes_on_the_results": {"notes": ["Through its 4 S, Zn shares corners with 12 Cr. Through its 4 S, Be shares corners with 12 Cr. Through its 6 S, Cr shares edges with 6 Cr, and corners with 3 Zn and 3 Be.", "The formation energy is relative to hcp Zn, hcp Be, antiferromagnetic bcc Cr and orthorhombic S₈.", "In its magnetic order, a distortion strains the crystal by up to 0.3% and shifts atoms by up to 0.01 Å, which is averaged out in the structure that is given.", "Without a U, the gap in r²SCAN of a compound with moments on an open d shell can be several times too narrow."]}, "run_times": {"relaxation_and_ground_state": ["The learned potential PET-OMat, first guess at the structure, which DFT may not use (14 atoms): 10 s on 4 vCPUs (AMD EPYC).", "r²SCAN single point, 9 runs: from 3 s (14 atoms, 4×4×4 k-mesh, light settings) to 23 s (28 atoms, 32 k-points, spin-polarised, light settings) on 4 vCPUs, summing to 95 s.", "r²SCAN single point, 2 runs (28 atoms, spin-polarised): 5 s (32 k-points, light settings) and 18 s (96 k-points) on 16 vCPUs (Intel Xeon).", "r²SCAN relaxation, 2 runs (spin-polarised): 9 s (14 atoms, 5×5×5 k-mesh, 5 steps) and 13 s (28 atoms, 36 k-points, 4 steps) on 16 vCPUs (Intel Xeon).", "r²SCAN single point with band energies, 2 runs (28 atoms, 96 k-points, spin-polarised): 21 s (bands at 18 k-points) and 53 s (bands at 34 k-points) on 16 vCPUs.", "Together these used 39 vCPU-minutes."]}}